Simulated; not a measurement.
{"formula": "Ca2GaAl2", "space_group": "C2/m", "property": "electric field gradients and quadrupole couplings", "method": {"name": "r²SCAN", "program": "dft", "known_error": "In our tests on 74 crystals, 83 quadrupole couplings of various elements lay typically 10% from the measured ones, and within 25% four times in five, though small ones can be far off."}, "notes": ["The gradients are for atoms at rest. Vzz is the tensor's principal value of largest size. A coupling is the size of eQVzz/h, for the isotope's tabulated quadrupole moment Q (Stone, IAEA, INDC(NDS)-0833, 2021). A site's number counts its element's sites in the structure's order."], "caution": "Some of these results are doubtful; see the notes after them.", "values": {"sites": {"Ca1": {"Vzz_1e21_V_per_m2": 1.17, "asymmetry": 0.11, "isotope": "43Ca", "quadrupole_coupling_size_MHz": 1.16, "highest_NQR_line_MHz": 0.247}, "Ca2": {"Vzz_1e21_V_per_m2": -1.45, "asymmetry": 0.34, "isotope": "43Ca", "quadrupole_coupling_size_MHz": 1.43, "highest_NQR_line_MHz": 0.303}, "Ga": {"Vzz_1e21_V_per_m2": 2.65, "asymmetry": 0.33, "isotope": "69Ga", "quadrupole_coupling_size_MHz": 10.9, "highest_NQR_line_MHz": 5.57}, "Al1": {"Vzz_1e21_V_per_m2": 1.31, "asymmetry": 0.14, "Vzz_axis": "at 78° to its shortest bond (to Ga)", "isotope": "27Al", "quadrupole_coupling_size_MHz": 4.65, "highest_NQR_line_MHz": 1.39}, "Al2": {"Vzz_1e21_V_per_m2": -1.37, "asymmetry": 0.16, "Vzz_axis": "at 86° to its shortest bond (to Ga)", "isotope": "27Al", "quadrupole_coupling_size_MHz": 4.86, "highest_NQR_line_MHz": 1.45}}}, "structure": {"cell": {"a": 10.948, "b": 4.458, "c": 11.125, "beta": 117.29}, "sites": [["Ca", "4i", 0.0071, 0, 0.3302], ["Ca", "4i", 0.1912, 0, 0.1104], ["Ga", "4i", 0.282, 0, 0.6583], ["Al", "4i", 0.3529, 0, 0.4483], ["Al", "4i", 0.4853, 0, 0.1134]], "relaxed_in": "r²SCAN", "starting_structure": "a calculated one from the Alexandria database"}, "ground_state": {"method": "r²SCAN", "program": "dft", "energy_above_hull_meV_per_atom": 47, "magnetic_order": "none"}, "notes_on_the_results": {"notes": ["By Löwdin's projections, Al1's p orbital along the axis of Vzz holds 0.68 electrons, and the two across it 0.76 each on average; Al2's p orbital along the axis of Vzz holds 0.92 electrons, and the two across it 0.81 each on average. These counts move charge from anions to cations, so they compare only between sites with like neighbours, and to about 0.03 electron. In our tests an imbalance of under 0.2 electron followed the gradient poorly.", "At Ca1, Ca2 and Ga, a coarser mesh of k-points may change the gradient by up to a quarter, or by 0.04 × 10²¹ V/m² where it is small."]}, "run_times": {"this_property": ["r²SCAN single point with electric field gradients, 2 runs (10 atoms): 18 s (960 k-points) and 21 s (1,620 k-points) on 16 vCPUs (AMD EPYC).", "r²SCAN single point (10 atoms, 450 k-points): 14 s on 16 vCPUs (AMD EPYC).", "Together these used 14 vCPU-minutes."]}}